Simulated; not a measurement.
{"formula": "Mg5AuGa2", "space_group": "Pbam", "property": "electric field gradients and quadrupole couplings", "method": {"name": "r²SCAN", "program": "dft", "known_error": "These runs use's own PAW data, which differ from the ground state's."}, "notes": ["The gradients are for atoms at rest. Vzz is the tensor's principal value of largest size. A coupling is the size of eQVzz/h, for the isotope's tabulated quadrupole moment Q (Stone, IAEA, INDC(NDS)-0833, 2021). A site's number counts its element's sites in the structure's order.", "Spin–orbit coupling is left out, which can move the gradients at and beside Au. In our tests it moved some heavy elements' by next to nothing, and Bi's in Bi₂Se₃ by over half."], "caution": "Some of these results are doubtful; see the notes after them.", "structure": {"cell": {"a": 5.956, "b": 11.452, "c": 4.517}, "sites": [["Mg", "2a", 0, 0, 0], ["Mg", "4g", 0.1233, 0.2684, 0], ["Mg", "4h", 0.1669, 0.6022, 0.5], ["Au", "2c", 0, 0.5, 0], ["Ga", "4h", 0.1337, 0.8532, 0.5]], "relaxed_in": "r²SCAN", "starting_structure": "a calculated one from the Alexandria database"}, "values": {"sites": {"Mg1": {"Vzz_1e21_V_per_m2": 0.28, "asymmetry": 0.11, "isotope": "25Mg", "quadrupole_coupling_size_MHz": 1.34, "highest_NQR_line_MHz": 0.4}, "Mg2": {"Vzz_1e21_V_per_m2": 0.1, "asymmetry": 0.81, "isotope": "25Mg", "quadrupole_coupling_size_MHz": 0.501, "highest_NQR_line_MHz": 0.137}, "Mg3": {"Vzz_1e21_V_per_m2": 1.0, "asymmetry": 0.51, "isotope": "25Mg", "quadrupole_coupling_size_MHz": 4.8, "highest_NQR_line_MHz": 1.37}, "Au": {"Vzz_1e21_V_per_m2": 7.59, "asymmetry": 0.83, "Vzz_axis": "at 89° to its shortest bond (to Mg)", "isotope": "197Au", "quadrupole_coupling_size_MHz": 100, "highest_NQR_line_MHz": 55.7}, "Ga": {"Vzz_1e21_V_per_m2": 5.43, "asymmetry": 0.43, "isotope": "69Ga", "quadrupole_coupling_size_MHz": 22.5, "highest_NQR_line_MHz": 11.6}}}, "ground_state": {"method": "r²SCAN", "program": "dft", "energy_above_hull_meV_per_atom": 48, "magnetic_order": "none"}, "notes_on_the_results": {"notes": ["By Löwdin's projections in the DFT code, Au's d orbitals hold 9.81 electrons, and dxy + dx²−y² − (dxz + dyz)/2 − dz² is 0.00, with z along the axis of Vzz. These counts move charge from anions to cations, so they compare only between sites with like neighbours, and to about 0.03 electron. A positive imbalance makes Vzz more positive, but uneven p orbitals, which aren't counted, often outweigh it.", "The gradient at Au is less sure than the known error says. Those of linear gold(I) were 11 to 38% too small, and those of square-planar gold(III) up to 1.9 mm/s off, most of all where the measured one is near zero.", "At Mg1, Mg2, Mg3 and Ga, a coarser mesh of k-points may change the gradient by up to a quarter, or by 0.04 × 10²¹ V/m² where it is small.", "Where the asymmetry is near 1, Vzz's sign and axis say little."]}, "run_times": {"this_property": ["r²SCAN single point with electric field gradients (16 atoms, 630 k-points): 4.2 min on 4 vCPUs (Intel Xeon).", "r²SCAN single point with electric field gradients on a coarser k-mesh as a check (16 atoms, 288 k-points): 46 s on 4 vCPUs (Intel Xeon).", "r²SCAN single point (16 atoms, 288 k-points): 17 s on 16 vCPUs (AMD EPYC).", "Together these used 24 vCPU-minutes."]}}